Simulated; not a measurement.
{"formula": "C20H16F8I4O4", "space_group": "P-1", "property": "orbital make-up of the electronic states", "method": {"name": "r²SCAN+rVV10, with Löwdin's projections of the states", "program": "our DFT code", "known_error": "In our tests on 61 crystals, our DFT code and VASP agreed within 0.05 eV on a centre and 1 point on a share nine times in ten, but another choice of orbitals often changes a share by 10 to 60% of itself, and typically moves a centre by 0.1 eV, or by 0.3 for an early metal's d and 0.7 for a metal's p."}, "notes": ["Our DFT code projects the states on free atoms' orbitals, made orthogonal by Löwdin's method, and our own script averages over energy, so counts and shares are approximate.", "A shell's centre is the mean energy of the middle 80% of its filled states, over all its element's atoms, and its marks are the means around their 10% and 90% points. Its count includes its share of the bonds, so a formally empty shell has one too.", "What a shell has below the lowest energy that is counted, as in the 2s bands of N, O and F, is left out, so its count can be short.", "Energies are from the valence-band top, and states are counted down to −12 eV. A shell may have gaps between its marks, so its centre is a mean and needn't be a level. Weight in a distant band can pull a mark far out, and the centre too.", "The shares of the highest filled and the lowest empty state are means over any states that are degenerate with them. Those within 0.3 eV can differ, since a flatter band nearby can outweigh that state.", "The rest of the states lies in shells that aren't named, such as most elements' outer s, or in no orbital, as between the atoms.", "These states are calculated without spin–orbit coupling, which would split I 5p.", "The remaining notes are on the crystal's structure and ground state.", "In a crystal of molecules, the gap in r²SCAN+rVV10 was typically 35 to 45% narrower than by G₀W₀ in our tests."], "structure": {"cell": {"a": 7.275, "b": 8.366, "c": 12.063, "alpha": 94.16, "beta": 104.38, "gamma": 112.35}, "sites": [["C", "2i", 0.029, 0.0947, 0.1051], ["C", "2i", 0.068, 0.0874, 0.9122], ["C", "2i", 0.097, 0.1814, 0.0195], ["C", "2i", 0.1305, 0.3287, 0.4911], ["C", "2i", 0.2173, 0.4539, 0.4148], ["C", "2i", 0.3513, 0.1771, 0.5389], ["C", "2i", 0.3748, 0.8225, 0.9674], ["C", "2i", 0.4099, 0.9111, 0.0775], ["C", "2i", 0.4151, 0.7575, 0.4196], ["C", "2i", 0.4651, 0.91, 0.8882], ["H", "2i", 0.0207, 0.2007, 0.4368], ["H", "2i", 0.0457, 0.3781, 0.5374], ["H", "2i", 0.0896, 0.4471, 0.3407], ["H", "2i", 0.2803, 0.0586, 0.574], ["H", "2i", 0.2965, 0.1424, 0.4436], ["H", "2i", 0.3269, 0.4196, 0.3812], ["H", "2i", 0.3559, 0.7044, 0.3261], ["H", "2i", 0.3714, 0.8672, 0.4343], ["O", "2i", 0.2915, 0.31, 0.5775], ["O", "2i", 0.3206, 0.6276, 0.4821], ["I", "2i", 0.165, 0.2113, 0.7802], ["I", "2i", 0.4114, 0.7765, 0.723], ["F", "2i", 0.0563, 0.1921, 0.2056], ["F", "2i", 0.1895, 0.3563, 0.0424], ["F", "2i", 0.2499, 0.6517, 0.9386], ["F", "2i", 0.3188, 0.8198, 0.1498]], "relaxed_in": "r²SCAN+rVV10", "starting_structure": "a measured one from the Crystallography Open Database"}, "values": {"filled_shells": {"C 2p": {"electrons_per_atom": 2.5, "centre_eV": -5.54, "lower_mark_eV": -9.8, "upper_mark_eV": -1.3}, "H 1s": {"electrons_per_atom": 0.7, "centre_eV": -5.15, "lower_mark_eV": -9.9, "upper_mark_eV": -1.6}, "O 2p": {"electrons_per_atom": 4.5, "centre_eV": -3.67, "lower_mark_eV": -8.4, "upper_mark_eV": -0.5}, "I 5p": {"electrons_per_atom": 4.8, "centre_eV": -1.58, "lower_mark_eV": -4.6, "upper_mark_eV": -0.3}, "F 2p": {"electrons_per_atom": 5.2, "centre_eV": -6.18, "lower_mark_eV": -9.4, "upper_mark_eV": -3.4}}, "shares_within_0.3_eV_of_the_valence_band_top_percent": {"C 2p": 37, "I 5p": 35, "O 2p": 16, "F 2p": 7, "H 1s": 3, "the rest": 1}, "shares_within_0.3_eV_of_the_conduction_band_bottom_percent": {"C 2p": 43, "I 5p": 27, "F 2p": 7, "H 1s": 1, "O 2p": 1, "the rest": 22}, "shares_of_the_highest_filled_state_percent": {"I 5p": 33, "O 2p": 31, "C 2p": 25, "H 1s": 7, "F 2p": 2, "the rest": 1}, "shares_of_the_lowest_empty_state_percent": {"I 5p": 31, "C 2p": 23, "F 2p": 9, "H 1s": 2, "the rest": 35}}, "ground_state": {"method": "r²SCAN+rVV10", "program": "our DFT code", "energy_above_hull_meV_per_atom": 377, "magnetic_order": "none"}, "notes_on_the_results": {"notes": ["The remaining notes are on the crystal's structure and ground state.", "Its volume ends 7% smaller than in the measured structure from which it began. The calculation leaves out thermal and zero-point expansion."]}, "run_times": {"this_property": ["Our DFT code, r²SCAN+rVV10 single point with density of states (52 atoms, 48 k-points, 360-point k-mesh for the density of states): 2.3 min on 16 vCPUs (AMD EPYC)."]}}